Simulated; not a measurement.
{"formula": "CaCePt2As2", "space_group": "P-3m1", "property": "orbital make-up of the electronic states", "method": {"name": "r²SCAN, with Löwdin's projections of the states", "program": "our DFT code", "known_error": "In our tests on 61 crystals, our DFT code and VASP agreed within 0.05 eV on a centre and 1 point on a share nine times in ten, but another choice of orbitals often changes a share by 10 to 60% of itself, and typically moves a centre by 0.1 eV, or by 0.3 for an early metal's d and 0.7 for a metal's p."}, "notes": ["Our DFT code projects the states on free atoms' orbitals, made orthogonal by Löwdin's method, and our own script averages over energy, so counts and shares are approximate.", "A shell's centre is the mean energy of the middle 80% of its filled states, over all its element's atoms, and its marks are the means around their 10% and 90% points. Its count includes its share of the bonds, so a formally empty shell has one too.", "Energies are from the Fermi level, and states are counted down to −12 eV, or −17 for Ce 5d, As 4s and As 4p. A shell may have gaps between its marks, so its centre is a mean and needn't be a level. Weight in a distant band can pull a mark far out, and the centre too.", "Densities of states are of both spins, and are converged to about 5%, except beside narrow peaks and in dips. Those at the Fermi level are averaged over about 0.1 eV, so beside a steep edge they take in its tail.", "The rest of the states lies in shells that aren't named, such as most elements' outer s, or in no orbital, as between the atoms. Most metals' empty p shells aren't projected on, so their neighbours' counts and shares take in part of that weight.", "The empty d shell of Ca is projected on for the shares, and not for the counts.", "The d shells of Ca and Ce are wide enough to take in part of the neighbours' states, so their weight in the filled states and at the Fermi level can be too high.", "These states are calculated without spin–orbit coupling, which would split Ce 4f and Pt 5d.", "The remaining notes are on the crystal's structure and ground state.", "r²SCAN leaves the 4f electron of trivalent Ce at the Fermi level, which can make an insulator a metal. A partly filled 4f shell has several states in r²SCAN, and a calculation can end in one that is up to 0.1 eV per atom above the lowest.", "r²SCAN can give a metal moments that are too large, or that the real one lacks, and can choose the wrong order."], "caution": "The crystal's structure or ground state is in some doubt; see the notes after the results.", "values": {"filled_shells": {"Ce 5d": {"electrons_per_atom": 2.0, "centre_eV": -3.02, "lower_mark_eV": null, "upper_mark_eV": -0.5}, "Ce 4f": {"electrons_per_atom": 1.2, "centre_eV": -0.36, "lower_mark_eV": -2.3, "upper_mark_eV": 0.0}, "Pt 5d": {"electrons_per_atom": 9.1, "centre_eV": -3.33, "lower_mark_eV": -5.1, "upper_mark_eV": -1.4}, "As 4s": {"electrons_per_atom": 1.6, "centre_eV": -11.46, "lower_mark_eV": -11.9, "upper_mark_eV": -6.5}, "As 4p": {"electrons_per_atom": 3.9, "centre_eV": -3.36, "lower_mark_eV": -5.8, "upper_mark_eV": -0.6}}, "states_at_the_fermi_level_per_eV_per_atom": 0.74, "mean_states_per_eV_per_atom_in_ranges_from_the_fermi_level": {"−1.5 to 0 eV": 0.72, "−0.3 to 0 eV": 0.72, "0 to 0.3 eV": 0.34, "0 to 1.5 eV": 0.91}, "shares_at_the_fermi_level_percent": {"Ce 4f": 70, "As 4p": 11, "Pt 5d": 8, "Ce 5d": 4, "Ca 3d": 3, "As 4s": 1, "the rest": 3}, "states_at_the_fermi_level_per_eV_per_atom_of_its_element": {"Ca 3d": 0.12, "Ce 5d": 0.2, "Ce 4f": 3.13, "Pt 5d": 0.17, "As 4s": 0.014, "As 4p": 0.25}}, "structure": {"cell": {"a": 4.284, "c": 8.125}, "sites": [["Ca", "1a", 0, 0, 0], ["Ce", "1b", 0, 0, 0.5], ["Pt", "2d", "1/3", "2/3", 0.2534], ["As", "2d", "1/3", "2/3", 0.7507]], "relaxed_in": "r²SCAN", "starting_structure": "a calculated one from the Alexandria database"}, "ground_state": {"method": "r²SCAN", "program": "our DFT code", "energy_above_hull_meV_per_atom": 0, "magnetic_order": "ferromagnetic", "kind_of_order_is_decided_in_this_method": false}, "notes_on_the_results": {"notes": ["Part of Ce 5d lies far down, among the s bands, which pull its lower mark down to −8.4 eV, so that isn't given as a value.", "Within 1.5 eV of the Fermi level the density of states, per eV and atom and averaged over about 0.1 eV, is highest (3.02) at the upper end of that range. Within 1.5 eV of the Fermi level it is lowest (0.18) at +0.40 eV.", "The remaining notes are on the crystal's structure and ground state.", "The magnetic order is undecided, since the lowest states are too close to rank with confidence."]}, "run_times": {"this_property": ["Our DFT code, r²SCAN single point with density of states, 2 runs (6 atoms, 500 k-points, 2,592-point k-mesh for the density of states, spin-polarised): 40 to 42 s each on 16 vCPUs (Intel Xeon).", "Of these, the runs added for the analysis of the shells (methods run: r²SCAN) used 11 vCPU-minutes.", "Of these, the runs added for the analysis of the Fermi level (methods run: r²SCAN) used 11 vCPU-minutes.", "A calculation may also rest on runs that weren't added for it."]}}